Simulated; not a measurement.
{"formula": "Rb(HF)(H2PO4)", "space_group": "Pna2_1", "property": "electric field gradients and quadrupole couplings", "method": {"name": "r²SCAN", "program": "dft", "known_error": "In our tests on 74 crystals, 83 quadrupole couplings of various elements lay typically 10% from the measured ones, and within 25% four times in five, though small ones can be far off."}, "notes": ["The gradients are for atoms at rest. Vzz is the tensor's principal value of largest size. A coupling is the size of eQVzz/h, for the isotope's tabulated quadrupole moment Q (Stone, IAEA, INDC(NDS)-0833, 2021). A site's number counts its element's sites in the structure's order.", "Our tests had no ²H. Where water or a CH₃, NH₃ or NH₄ group turns, a measured coupling is an average, and can be far smaller.", "The remaining notes are on the crystal's structure and ground state.", "The gap in r²SCAN is typically 20 to 30% too narrow, by our tests."], "caution": "Some of these results are doubtful; see the notes after them.", "values": {"sites": {"Rb": {"Vzz_1e21_V_per_m2": -3.01, "asymmetry": 0.84, "Vzz_axis": "at 55° to its shortest bond (to F)", "isotope": "87Rb", "quadrupole_coupling_size_MHz": 9.71, "highest_NQR_line_MHz": 5.39}, "H1": {"Vzz_1e21_V_per_m2": 2.27, "asymmetry": 0.11, "isotope": "2H", "quadrupole_coupling_size_MHz": 0.157, "highest_NQR_line_MHz": 0.122}, "H2": {"Vzz_1e21_V_per_m2": 1.7, "asymmetry": 0.02, "isotope": "2H", "quadrupole_coupling_size_MHz": 0.118, "highest_NQR_line_MHz": 0.089}, "H3": {"Vzz_1e21_V_per_m2": 2.23, "asymmetry": 0.11, "isotope": "2H", "quadrupole_coupling_size_MHz": 0.154, "highest_NQR_line_MHz": 0.12}, "P": {"Vzz_1e21_V_per_m2": -3.17, "asymmetry": 0.37}, "O1": {"Vzz_1e21_V_per_m2": 9.2, "asymmetry": 0.11, "isotope": "17O", "quadrupole_coupling_size_MHz": 5.7, "highest_NQR_line_MHz": 1.71}, "O2": {"Vzz_1e21_V_per_m2": 11.4, "asymmetry": 0.75, "isotope": "17O", "quadrupole_coupling_size_MHz": 7.05, "highest_NQR_line_MHz": 1.95}, "O3": {"Vzz_1e21_V_per_m2": 11.4, "asymmetry": 0.72, "isotope": "17O", "quadrupole_coupling_size_MHz": 7.04, "highest_NQR_line_MHz": 1.95}, "O4": {"Vzz_1e21_V_per_m2": 8.72, "asymmetry": 0.26, "isotope": "17O", "quadrupole_coupling_size_MHz": 5.4, "highest_NQR_line_MHz": 1.6}, "F": {"Vzz_1e21_V_per_m2": 15.8, "asymmetry": 0.04}}}, "structure": {"cell": {"a": 9.032, "b": 4.628, "c": 11.954}, "sites": [["Rb", "4a", 0.1544, 0.1307, 0], ["H", "4a", 0.1025, 0.8644, 0.2923], ["H", "4a", 0.1027, 0.2493, 0.595], ["H", "4a", 0.214, 0.6801, 0.7909], ["P", "4a", 0.0222, 0.4221, 0.2552], ["O", "4a", 0.0249, 0.4695, 0.6421], ["O", "4a", 0.0988, 0.6645, 0.3273], ["O", "4a", 0.1135, 0.673, 0.8292], ["O", "4a", 0.1287, 0.1684, 0.2474], ["F", "4a", 0.1579, 0.0996, 0.5492]], "relaxed_in": "r²SCAN", "starting_structure": "a measured one from the Crystallography Open Database"}, "ground_state": {"method": "r²SCAN", "program": "dft", "energy_above_hull_meV_per_atom": 0, "magnetic_order": "none"}, "notes_on_the_results": {"notes": ["Where the asymmetry is near 1, Vzz's sign and axis say little."]}, "run_times": {"this_property": ["r²SCAN single point with electric field gradients (40 atoms, 72 k-points): 12 s on 16 vCPUs (AMD EPYC)."]}}